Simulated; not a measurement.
{"formula": "Cs3Cd2SnF9", "space_group": "P-3m1", "property": "orbital make-up of the electronic states", "method": {"name": "r²SCAN, with Löwdin's projections of the states", "program": "our DFT code", "known_error": "In our tests on 61 crystals, our DFT code and VASP agreed within 0.05 eV on a centre and 1 point on a share nine times in ten, but another choice of orbitals often changes a share by 10 to 60% of itself, and typically moves a centre by 0.1 eV, or by 0.3 for an early metal's d and 0.7 for a metal's p."}, "notes": ["Our DFT code projects the states on free atoms' orbitals, made orthogonal by Löwdin's method, and our own script averages over energy, so counts and shares are approximate.", "A shell's centre is the mean energy of the middle 80% of its filled states, over all its element's atoms, and its marks are the means around their 10% and 90% points. Its count includes its share of the bonds, so a formally empty shell has one too.", "What a shell has below the lowest energy that is counted, as in the 2s bands of N, O and F, is left out, so its count can be short.", "In our tests against measurement (in arXiv:1505.05245 and arXiv:2007.11150), r²SCAN put the d states of Zn and Cd 1.6 to 3.2 eV too high.", "Energies are from the valence-band top, and states are counted down to −12 eV, or −17 for Cs 5p, Cd 4d and Sn 5s. A shell may have gaps between its marks, so its centre is a mean and needn't be a level. Weight in a distant band can pull a mark far out, and the centre too.", "The shares of the highest filled and the lowest empty state are means over any states that are degenerate with them. Those within 0.3 eV can differ, since a flatter band nearby can outweigh that state.", "The empty d shell of Cs isn't projected on, so the other atoms' shares take in part of that weight.", "These states are calculated without spin–orbit coupling, which would split Cs 5p and Sn 5p.", "The remaining notes are on the crystal's structure and ground state.", "The gap of a halide in r²SCAN is typically 25 to 35% too narrow, by our tests."], "caution": "Some of these results are doubtful; see the notes after them.", "values": {"filled_shells": {"Cs 5p": {"electrons_per_atom": 5.9, "centre_eV": -7.41, "lower_mark_eV": -7.8, "upper_mark_eV": -6.3}, "Cd 4d": {"electrons_per_atom": 9.9, "centre_eV": -7.23, "lower_mark_eV": -7.9, "upper_mark_eV": -4.9}, "Sn 5s": {"electrons_per_atom": 1.8, "centre_eV": -3.5, "lower_mark_eV": -7.9, "upper_mark_eV": -0.2}, "Sn 5p": {"electrons_per_atom": 0.7, "centre_eV": -5.1, "lower_mark_eV": -7.6, "upper_mark_eV": -3.5}, "F 2p": {"electrons_per_atom": 5.8, "centre_eV": -3.86, "lower_mark_eV": -6.1, "upper_mark_eV": -3.2}}, "shares_within_0.3_eV_of_the_valence_band_top_percent": {"F 2p": 46, "Sn 5s": 45, "Cd 4d": 3, "the rest": 6}, "shares_within_0.3_eV_of_the_conduction_band_bottom_percent": {"Sn 5p": 15, "F 2p": 7, "Sn 5s": 1, "the rest": 78}, "shares_of_the_highest_filled_state_percent": {"F 2p": 49, "Sn 5s": 46, "Cd 4d": 4, "the rest": 2}, "shares_of_the_lowest_empty_state_percent": {"Sn 5p": 16, "F 2p": 5, "the rest": 80}}, "structure": {"cell": {"a": 6.445, "c": 7.91}, "sites": [["Cs", "1a", 0, 0, 0], ["Cs", "2d", "1/3", "2/3", 0.3297], ["Cd", "2d", "1/3", "2/3", 0.8412], ["Sn", "1b", 0, 0, 0.5], ["F", "3e", 0.5, 0, 0], ["F", "6i", 0.1716, 0.8284, 0.6749]], "relaxed_in": "r²SCAN", "starting_structure": "a calculated one from the Alexandria database"}, "ground_state": {"method": "r²SCAN", "program": "our DFT code", "energy_above_hull_meV_per_atom": 44, "magnetic_order": "none"}, "notes_on_the_results": {"notes": ["The highest energy at which Cs 5p holds most of the states is −7.31 eV, with no empty range between that and the next filled states.", "The rest of the states lies in shells that aren't named, such as most elements' outer s, or in no orbital, as between the atoms. At the conduction-band bottom it is so large that the named shells are a poor description. Most metals' empty p shells aren't projected on, so their neighbours' counts and shares take in part of that weight."]}, "run_times": {"this_property": ["Our DFT code, r²SCAN single point with density of states (15 atoms, 100 k-points, 700-point k-mesh for the density of states): 12 s on 16 vCPUs (AMD EPYC)."]}}